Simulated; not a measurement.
{"formula": "NbMn4Ni15", "space_group": "P4/mmm", "property": "Bader charges", "method": {"name": "r²SCAN, with Bader's analysis of the density", "program": "our DFT code", "known_error": "In our tests on over 100 crystals, our DFT code's and VASP's mean charges of an element differed by 0.01 e in the median, and by about 0.3 e at most, in perchlorates, where our DFT code's match a calculation with all the electrons."}, "notes": ["Sites are numbered by element in the order of the structure's list, and are given only where an element's atoms differ by 0.05 e or more.", "A Bader charge is not an oxidation state: in a salt it's usually smaller, and in an alloy it also counts how the atoms share the space.", "Our own script averages the atoms' charges, and gives any maximum of the density on a bond between two like atoms of a non-metal or metalloid to those atoms.", "Electrons between the atoms, as in an electride, count as an atom's unless the density has a maximum there.", "The remaining notes are on the crystal's structure and ground state.", "r²SCAN can give a metal moments that are too large, or that the real one lacks, and can choose the wrong order."], "caution": "The crystal's structure or ground state is in some doubt; see the notes after the results.", "values": {"mean_charges_e": {"Nb": 1.27, "Mn": 0.68, "Ni": -0.27}, "charges_of_unlike_sites_e": {"Ni1": -0.43, "Ni2": -0.23, "Ni3": -0.22, "Ni4": -0.22, "Ni5": -0.33, "Ni6": -0.23}, "mean_basin_volumes_Å3": {"Nb": 11.9, "Mn": 10.1, "Ni": 11.7}}, "structure": {"cell": {"a": 3.576, "c": 17.782}, "sites": [["Nb", "1a", 0, 0, 0], ["Mn", "2g", 0, 0, 0.205], ["Mn", "2g", 0, 0, 0.4014], ["Ni", "1c", 0.5, 0.5, 0], ["Ni", "2e", 0, 0.5, 0.5], ["Ni", "2h", 0.5, 0.5, 0.2018], ["Ni", "2h", 0.5, 0.5, 0.4009], ["Ni", "4i", 0, 0.5, 0.1027], ["Ni", "4i", 0, 0.5, 0.3023]], "relaxed_in": "r²SCAN", "starting_structure": "a calculated one from the Alexandria database"}, "ground_state": {"method": "r²SCAN", "program": "our DFT code", "energy_above_hull_meV_per_atom": 9, "magnetic_order": "ferromagnetic", "kind_of_order_is_decided_in_this_method": false}, "notes_on_the_results": {"notes": ["The remaining notes are on the crystal's structure and ground state.", "The magnetic order is undecided, since the lowest states are too close to rank with confidence."]}, "run_times": {"this_property": ["Our DFT code, r²SCAN single point with Bader charges (20 atoms, 968 k-points, spin-polarised): 5.6 min on 16 vCPUs (Intel Xeon)."]}}